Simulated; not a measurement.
{"formula": "BaBe2Si2O7", "space_group": "Pnma", "property": "electric field gradients and quadrupole couplings", "method": {"name": "r²SCAN", "program": "dft", "known_error": "In our tests on 74 crystals, 83 quadrupole couplings of various elements lay typically 10% from the measured ones, and within 25% four times in five, though small ones can be far off."}, "notes": ["The gradients are for atoms at rest. Vzz is the tensor's principal value of largest size. A coupling is the size of eQVzz/h, for the isotope's tabulated quadrupole moment Q (Stone, IAEA, INDC(NDS)-0833, 2021). A site's number counts its element's sites in the structure's order.", "The remaining notes are on the crystal's structure and ground state.", "The gap in r²SCAN is typically 20 to 30% too narrow, by our tests."], "caution": "Some of these results are doubtful; see the notes after them.", "values": {"sites": {"Ba": {"Vzz_1e21_V_per_m2": -5.52, "asymmetry": 0.34, "isotope": "137Ba", "quadrupole_coupling_size_MHz": 31.5, "highest_NQR_line_MHz": 16.1}, "Be": {"Vzz_1e21_V_per_m2": -0.22, "asymmetry": 0.45, "isotope": "9Be", "quadrupole_coupling_size_MHz": 0.281, "highest_NQR_line_MHz": 0.145}, "Si": {"Vzz_1e21_V_per_m2": 2.41, "asymmetry": 0.59}, "O1": {"Vzz_1e21_V_per_m2": 7.08, "asymmetry": 0.52, "Vzz_axis": "along b", "isotope": "17O", "quadrupole_coupling_size_MHz": 4.38, "highest_NQR_line_MHz": 1.25}, "O2": {"Vzz_1e21_V_per_m2": 4.94, "asymmetry": 0.43, "Vzz_axis": "towards a neighbouring Si", "isotope": "17O", "quadrupole_coupling_size_MHz": 3.06, "highest_NQR_line_MHz": 0.887}, "O3": {"Vzz_1e21_V_per_m2": 4.65, "asymmetry": 0.36, "Vzz_axis": "at 43° to its shortest bond (to Be)", "isotope": "17O", "quadrupole_coupling_size_MHz": 2.88, "highest_NQR_line_MHz": 0.842}, "O4": {"Vzz_1e21_V_per_m2": -5.11, "asymmetry": 0.83, "Vzz_axis": "at 86° to its shortest bond (to Si)", "isotope": "17O", "quadrupole_coupling_size_MHz": 3.16, "highest_NQR_line_MHz": 0.86}}}, "structure": {"cell": {"a": 9.812, "b": 11.677, "c": 4.676}, "sites": [["Ba", "4c", 0.1517, 0.25, 0.2492], ["Be", "8d", 0.1627, 0.0007, 0.7013], ["Si", "8d", 0.0884, 0.6217, 0.199], ["O", "4c", 0.3548, 0.25, 0.7937], ["O", "8d", 0.0702, 0.1143, 0.7172], ["O", "8d", 0.108, 0.6126, 0.857], ["O", "8d", 0.1878, 0.5292, 0.3571]], "relaxed_in": "r²SCAN", "starting_structure": "a measured one from the Crystallography Open Database"}, "ground_state": {"method": "r²SCAN", "program": "dft", "energy_above_hull_meV_per_atom": 0, "magnetic_order": "none"}, "notes_on_the_results": {"notes": ["By Löwdin's projections, O1's p orbital along the axis of Vzz holds 1.59 electrons, and the two across it 1.78 each on average; O2's p orbital along the axis of Vzz holds 1.61 electrons, and the two across it 1.75 each on average; O4's p orbital along the axis of Vzz holds 1.79 electrons, and the two across it 1.65 each on average. These counts move charge from anions to cations, so they compare only between sites with like neighbours, and to about 0.03 electron. In our tests an imbalance of under 0.2 electron followed the gradient poorly.", "Where the asymmetry is near 1, Vzz's sign and axis say little."]}, "run_times": {"this_property": ["r²SCAN single point with electric field gradients (48 atoms, 72 k-points): 13 s on 16 vCPUs (AMD EPYC).", "r²SCAN single point (48 atoms, 72 k-points): 26 s on 16 vCPUs (AMD EPYC).", "Together these used 10 vCPU-minutes."]}}